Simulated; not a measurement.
{"formula": "Pu3BiH3", "space_group": "Pm-3n", "property": "magnetic ground state among collinear orders", "method": {"name": "r²SCAN", "program": "dft", "known_error": "On compounds of Ce, Yb and the actinides in our tests, it told rightly whether a magnet has a net moment or is an antiferromagnet in 29 of 41, and gave moments to 30 of 43 that have no magnetic order."}, "notes": ["The moments are spins alone, and a site's is that within a sphere whose radius is about 0.4 of its atom's shortest bond.", "The values with spin–orbit coupling rest on a further run, with no atom moved and the spins started along c. All the others leave it out. A small change in an actinide's spin doesn't show that the coupling matters little.", "The polarisation is averaged over about 0.1 eV.", "A partly filled 5f shell has several states in r²SCAN, and a calculation can end in one that is up to 0.1 eV per atom above the lowest, with another gap and another ranking of the magnetic orders. In our tests, r²SCAN's volumes for metals with moments on plutonium ran from 6% too small to 10% too large.", "The moments on plutonium are the spins alone, without the orbital moment, which opposes the spin and is usually as large or larger. The real moments on plutonium, and their order, may be quite different, and in many such metals they vanish. With five 5f electrons plutonium's real moment is about 1 μB at most, and with six it is zero, so a larger spin here doesn't mean a larger real moment.", "The fillings of the 5f orbitals in these states weren't compared, so some of the difference between them may not be a coupling of the spins.", "r²SCAN can give a metal moments that are too large, or that the real one lacks, and can choose the wrong order."], "caution": "Some of these results are doubtful; see the notes after them.", "structure": {"cell": {"a": 6.378}, "sites": [["Pu", "6c", 0.25, 0, 0.5], ["Bi", "2a", 0, 0, 0], ["H", "6d", 0.25, 0.5, 0]], "relaxed_in": "r²SCAN", "starting_structure": "a calculated one from the Alexandria database"}, "values": {"magnetic_order": "ferromagnetic", "kind_of_order_is_decided_in_this_method": true, "net_moment_μB_per_formula_unit": 17.99, "magnetisation_T": 1.62, "site_moments_μB": {"Pu": 4.55, "Bi": -0.17, "H": 0.04}, "spin_polarisation_at_fermi_level_percent": 98, "with_spin_orbit": {"sizes_of_spin_moments_μB": {"Pu": 4.35, "Bi": 0.17}, "net_spin_moment_μB_per_formula_unit": 17.52}, "without_it_on_the_same_k_points": {"sizes_of_spin_moments_μB": {"Pu": 4.55, "Bi": 0.17}, "net_spin_moment_μB_per_formula_unit": 18.0}, "list_of_orders": [{"order": "parallel spins", "energy_meV_per_magnetic_atom": 0}, {"order": "spins opposed in none of the Pu–Pu pairs at 3.19 Å and 2/3 at 3.91 Å", "energy_meV_per_magnetic_atom": 109}, {"order": "spins opposed in 1/3 of the Pu–Pu pairs at 3.19 Å and 1/3 at 3.91 Å", "energy_meV_per_magnetic_atom": 121}, {"order": "spins opposed in 2/3 of the Pu–Pu pairs at 3.19 Å and 1/3 at 3.91 Å", "energy_meV_per_magnetic_atom": 163}, {"order": "spins opposed in all of the Pu–Pu pairs at 3.19 Å and half at 3.91 Å", "energy_meV_per_magnetic_atom": 242}]}, "ground_state": {"method": "r²SCAN", "program": "dft", "energy_above_hull_meV_per_atom": 30}, "notes_on_the_results": {"notes": ["By their coarse meshes of k-points, the list's energies can be several meV off.", "This is the lowest state found from eight collinear starts. The list's distances and energies, per Pu, are from rougher runs with fewer k-points, on the structure relaxed from parallel spins. With the two compared states relaxed and with the full k-points, the best other state (spins opposed in 1/3 of the pairs at 3.19 Å and 1/3 at 3.91 Å) lies 94 meV per Pu higher. The list leaves out further states, from +168 up.", "It isn't a half-metal: the minority spin has a gap of 1.79 eV, but the Fermi level lies 0.11 eV above it. DFT can miss strong correlation in the 5f bands of plutonium, so the real states at the Fermi level may be quite different."]}}